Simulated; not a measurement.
{"property": "hyperfine couplings of a paramagnetic defect, as ESR and ENDOR would see them", "host": "monoclinic HfO₂", "formula": "HfO2", "defect": "a vacancy of Hf", "symbol": "v_Hf", "charge": -3, "spin_S": "1/2", "method": "Every coupling is calculated by DFT, and not measured, in the plane-wave PAW program VASP 6.6.1 (a patched build), with the tensors as in Szász, Hornos, Marsman and Gali (Phys. Rev. B 88, 075202). Each is under its method's name: the screened hybrid HSE06; DD-PBE0, an unscreened hybrid with a share of 1/ε∞ = 0.22 of exact exchange (with ε∞ from r²SCAN in our DFT code); the meta-GGA r²SCAN; or the GGA PBEsol. With less exact exchange a trapped carrier tends to spread further. The cell has 144 sites, on r²SCAN's lattice from our DFT code, with the Γ point alone, a cutoff of 400 eV and the PAW files Hf_sv and O. The starting structure and the spin came from an earlier search over sites, shapes and spins, in r²SCAN and HSE06 in our DFT code. HSE06 relaxed it at that spin, aiming at forces under 0.05 eV/Å. Each method was then made self-consistent at that one structure and spin, from HSE06's orbitals. The contact term includes VASP's perturbative term for the core's polarisation at O, which VASP finds with a GGA's potential in every method. It leaves out the frozen core's polarisation at Hf. No quadrupole coupling is given for Hf, as the field gradient there depends too much on the PAW file or on spin–orbit coupling. The calculation is scalar-relativistic, with no spin–orbit coupling, and so has no g shift and no orbital term. It has no vibrations either. Nuclear spins, moments and abundances are from EasySpin's table, after Stone (IAEA INDC(NDS)-0658 and 0650).", "lab_check": "For nuclei other than transition-metal guests' own, the method passed its check against 73 measured couplings of 45 centres: HSE06's median error in a coupling's size was 7%, with 65 within 30%. DD-PBE0's was 7%, r²SCAN's 10% and PBEsol's 19%. HSE06's median error in 16 measured quadrupole couplings' sizes was 8%, and 58 of 71 centres had the point group of their source's model. Signs weren't checked, and many of the measured values were read from abstracts or from others' tables. Another 8 measured centres have no finished calculation.", "known_error": "In tests in HSE06 on a few centres, the largest coupling of the atom with the most spin changed by up to 7% in a cell twice as large (5 centres, in SiC, AlN, Si₃N₄ and HfO₂), by up to 3% with a higher cutoff and finer grids (9 centres), and by under 1% when relaxed further (10). In the first two of those tests, weaker couplings changed by up to 11% and 6%. All of those were at the Γ point. For five more centres in smaller cells of InGaZnO₄, In₂O₃ and ZnO, three of them at a mean-value point, the higher cutoff and finer grids changed none by over 4%. In narrower gaps the spin reaches further, and the errors are larger: for Se⁺ in Si, in PBEsol, 512 sites on a mesh changed the nearest Si's coupling by about 20%, and a weaker one by over a factor of two. Each PAW file was tested on a few small radicals or free ions, against all-electron X2C in PySCF in the same functional, with the coupling's operator by our own code. Each isotope below has VASP's error in a for the worst test with s-like spin, and for the worst with pure p or d spin, whose a comes from polarisation alone, where there was such a test. Those errors are percentages of the all-electron HSE06 value, and a positive one lies on the side away from zero. With p or d spin, much of r²SCAN's and PBEsol's difference from HSE06 in a is this error in the core's treatment, so b and the atoms' spins compare the functionals more fairly. The field gradients weren't tested in that way. Quadrupole couplings of B, Zn, Ga, Ge and In may be somewhat off. Searching 61 defects again, with three times the random moves, found a lower state at 7 of their 183 stable charges (4%).", "definitions": "Couplings are for H = S·A·I, with the state's whole spin S, and include the sign of the isotope's magnetic moment. The isotropic part a is the contact term. The axial part b is half of the dipolar principal value of largest size, so an axial tensor has a + 2b along its axis and a − b across it. At g = 2, 28.0 MHz splits a line by 1 mT. Vzz is the electric field gradient's principal value of largest size, and η is |Vxx − Vyy|/|Vzz|. In the methods other than HSE06, b and Vzz are from the principal values whose axes lie nearest to HSE06's. An atom's spin is the net spin, in electrons, of all the space that is nearer to it than to any other atom, so a vacancy's is shared among its neighbours. The parts by angular momentum are those within its PAW sphere, which misses much of a diffuse orbital and can take in some of a neighbour's. Places are in Å from the defect's middle. They and the axes are in the Cartesian frame of the primitive cell below. A small v is a vacancy.", "notes": ["In the search this charge was never the lowest, at any Fermi level in the gap, so it would be seen only out of equilibrium, as after light or irradiation."], "structure_in_HSE06": {"in_words": "A 7-fold site of Hf is empty.", "atoms_as_element_x_y_z_spin": ["O 1.18 1.63 -0.72 0.01", "O 2.08 -0.99 0.24 0.79", "O -0.73 -1.59 -1.56 0.00", "O 0.71 0.63 2.15 0.01", "O -1.22 -1.69 1.26 0.00", "O -1.77 1.25 1.14 0.00", "O -1.28 1.16 -1.78 0.00"]}, "spin_on_all_atoms_by_element": {"HSE06": {"Hf": -0.02, "O": 1.02}, "DD-PBE0": {"Hf": -0.02, "O": 1.02}, "r²SCAN": {"Hf": -0.02, "O": 1.02}, "PBEsol": {"Hf": -0.01, "O": 1.01}}, "isotopes": {"¹⁷O": {"I": "5/2", "γ/2π_MHz/T": -5.774, "Q_barn": -0.0256, "natural_abundance_percent": 0.038, "tests_on_radicals": {"with s-like spin": {"all_electron_a_in_HSE06_MHz": -275, "VASP's_error_percent": {"HSE06": 3, "r²SCAN": 15, "PBEsol": 6}}, "with pure p spin": {"all_electron_a_in_HSE06_MHz": -58.8, "VASP's_error_percent": {"HSE06": 5, "r²SCAN": 69, "PBEsol": 19}}, "VASP's_error_in_b_in_HSE06_percent": 2}}, "¹⁷⁷Hf": {"I": "7/2", "γ/2π_MHz/T": 1.728, "Q_barn": 3.37, "natural_abundance_percent": 18.6, "tests_on_radicals": {"with pure d spin": "none", "with s-like spin": {"all_electron_a_in_HSE06_MHz": 511, "VASP's_error_percent": {"HSE06": 10, "r²SCAN": 10, "PBEsol": 12}}, "VASP's_error_in_b_in_HSE06_percent": -7}}}, "about_the_shells": "No symmetry was imposed on the runs. The approximate point group has those of the crystal's operations that keep the nearby atoms within 0.07 Å (0.2 Å in a flexible network, if its bonds match), and the main spins and their couplings within 15%, in HSE06 or on a mesh if one was run. Spins and tensors are averaged over it, since the supercell and its k-point often have less symmetry than the defect. Where they split like nuclei by more than that, the group found is too low. A shell is the nuclei of one element that lie about as far from the defect's middle and whose principal values match within about 5% of the largest, by symmetry or by chance. Its values are their mean, and its place, neighbours and axis are those of one of them. Only the defect's own atoms, those with the most spin and the most strongly coupled are given, and none that lies nearly as close to the defect's image in the next cell. The values are for one frozen structure, whose spin can be gathered on fewer atoms than ESR finds. A real centre that hops or tunnels between like distortions shows their average, and one on another of the host's sites may differ.", "approximate_point_group": "C1", "shells": [{"nucleus": "¹⁷O", "count": 1, "role": "the one with the most spin in HSE06", "place_Å": "2.08 -0.99 0.24", "neighbours": "2 Hf at 2.05 to 2.09 Å and 1 O at 2.20 Å", "spin_on_each_atom": {"HSE06": 0.786, "DD-PBE0": 0.777, "r²SCAN": 0.745, "PBEsol": 0.655}, "spin_in_its_sphere_in_HSE06": {"s": 0.012, "p": 0.651}, "isotropic_a_MHz": {"HSE06": -46.3, "DD-PBE0": -43.2, "r²SCAN": -91.4, "PBEsol": -26.2}, "core's_part_of_a_in_HSE06_MHz": 104, "axial_b_MHz": {"HSE06": -121, "DD-PBE0": -120, "r²SCAN": -116, "PBEsol": -99.6}, "principal_values_in_HSE06_MHz": [-288, 76.1, 73.3], "axis_of_b_in_HSE06": "0.91 -0.20 0.37", "quadrupole_coupling_eQVzz/h_MHz": {"HSE06": -13.0, "DD-PBE0": -12.8, "r²SCAN": -12.1, "PBEsol": -9.99}, "η_in_HSE06": 0.21}, {"nucleus": "¹⁷O", "count": 1, "place_Å": "4.00 -1.55 1.16", "from_the_nearest_atom_with_the_most_spin_Å": 2.2, "neighbours": "4 Hf at 2.17 to 2.29 Å and 1 O at 2.20 Å", "spin_on_each_atom": {"HSE06": 0.195, "DD-PBE0": 0.199, "r²SCAN": 0.206, "PBEsol": 0.229}, "spin_in_its_sphere_in_HSE06": {"s": 0.008, "p": 0.169}, "isotropic_a_MHz": {"HSE06": -59.0, "DD-PBE0": -57.2, "r²SCAN": -65.8, "PBEsol": -44.6}, "core's_part_of_a_in_HSE06_MHz": 27.7, "axial_b_MHz": {"HSE06": -33.0, "DD-PBE0": -33.6, "r²SCAN": -34.6, "PBEsol": -36.3}, "principal_values_in_HSE06_MHz": [-125, -26.3, -25.8], "axis_of_b_in_HSE06": "0.89 -0.21 0.40", "quadrupole_coupling_eQVzz/h_MHz": {"HSE06": -2.87, "DD-PBE0": -2.97, "r²SCAN": -3.08, "PBEsol": -3.4}, "η_in_HSE06": 0.17}, {"nucleus": "¹⁷⁷Hf", "count": 1, "place_Å": "2.95 -2.69 -0.51", "from_the_nearest_atom_with_the_most_spin_Å": 2.05, "neighbours": "7 O at 2.03 to 2.28 Å", "spin_on_each_atom": {"HSE06": -0.013, "DD-PBE0": -0.013, "r²SCAN": -0.013, "PBEsol": -0.01}, "spin_in_its_sphere_in_HSE06": {"s": -0.001, "d": -0.013}, "isotropic_a_MHz": {"HSE06": -20.9, "DD-PBE0": -20.3, "r²SCAN": -19.2, "PBEsol": -15.2}, "axial_b_MHz": {"HSE06": 1.35, "DD-PBE0": 1.37, "r²SCAN": 1.4, "PBEsol": 1.69}, "principal_values_in_HSE06_MHz": [-22.7, -21.8, -18.2], "axis_of_b_in_HSE06": "-0.53 0.85 0.06"}, {"nucleus": "¹⁷⁷Hf", "count": 1, "place_Å": "2.35 -0.35 2.22", "from_the_nearest_atom_with_the_most_spin_Å": 2.09, "neighbours": "7 O at 1.91 to 2.30 Å", "spin_on_each_atom": {"HSE06": -0.012, "DD-PBE0": -0.011, "r²SCAN": -0.012, "PBEsol": -0.009}, "spin_in_its_sphere_in_HSE06": {"s": -0.001, "d": -0.012}, "isotropic_a_MHz": {"HSE06": -19.3, "DD-PBE0": -18.8, "r²SCAN": -18.8, "PBEsol": -16.8}, "axial_b_MHz": {"HSE06": 1.14, "DD-PBE0": 1.17, "r²SCAN": 1.19, "PBEsol": 1.51}, "principal_values_in_HSE06_MHz": [-21.2, -19.6, -17.0], "axis_of_b_in_HSE06": "0.44 0.11 0.89"}, {"nucleus": "¹⁷⁷Hf", "count": 1, "place_Å": "4.66 -3.02 2.61", "from_the_nearest_atom_with_the_most_spin_Å": 4.05, "neighbours": "7 O at 2.05 to 2.25 Å", "spin_on_each_atom": {"HSE06": 0.006, "DD-PBE0": 0.006, "r²SCAN": 0.007, "PBEsol": 0.008}, "spin_in_its_sphere_in_HSE06": {"p": 0.001, "d": 0.004}, "isotropic_a_MHz": {"HSE06": 11.6, "DD-PBE0": 11.8, "r²SCAN": 11.3, "PBEsol": 9.99}, "axial_b_MHz": {"HSE06": 2.45, "DD-PBE0": 2.56, "r²SCAN": 2.74, "PBEsol": 3.51}, "principal_values_in_HSE06_MHz": [16.5, 9.16, 9.03], "axis_of_b_in_HSE06": "0.05 -0.65 0.75"}, {"nucleus": "¹⁷O", "count": 1, "place_Å": "0.71 0.63 2.15", "from_the_nearest_atom_with_the_most_spin_Å": 2.85, "neighbours": "2 Hf at 1.91 to 1.95 Å", "spin_on_each_atom": {"HSE06": 0.012, "DD-PBE0": 0.013, "r²SCAN": 0.018, "PBEsol": 0.027}, "spin_in_its_sphere_in_HSE06": {"s": 0.001, "p": 0.012}, "isotropic_a_MHz": {"HSE06": -3.95, "DD-PBE0": -3.91, "r²SCAN": -4.83, "PBEsol": -3.88}, "core's_part_of_a_in_HSE06_MHz": 1.88, "axial_b_MHz": {"HSE06": -2.63, "DD-PBE0": -2.72, "r²SCAN": -3.48, "PBEsol": -4.51}, "principal_values_in_HSE06_MHz": [-9.21, -1.51, -1.12], "axis_of_b_in_HSE06": "-0.32 0.55 0.77", "quadrupole_coupling_eQVzz/h_MHz": {"HSE06": 1.38, "DD-PBE0": 1.37, "r²SCAN": 1.34, "PBEsol": 1.27}, "η_in_HSE06": 0.32}, {"nucleus": "¹⁷⁷Hf", "count": 1, "place_Å": "5.08 0.00 0.00", "from_the_nearest_atom_with_the_most_spin_Å": 3.17, "neighbours": "7 O at 2.06 to 2.22 Å", "spin_on_each_atom": {"HSE06": -0.003, "DD-PBE0": -0.003, "r²SCAN": -0.002, "PBEsol": -0.002}, "spin_in_its_sphere_in_HSE06": {"d": -0.002}, "isotropic_a_MHz": {"HSE06": -3.53, "DD-PBE0": -3.52, "r²SCAN": -3.97, "PBEsol": -4.16}, "axial_b_MHz": {"HSE06": -0.12, "DD-PBE0": -0.12, "r²SCAN": -0.17, "PBEsol": -0.14}, "principal_values_in_HSE06_MHz": [-3.78, -3.43, -3.38], "axis_of_b_in_HSE06": "0.50 0.69 -0.52"}, {"nucleus": "¹⁷⁷Hf", "count": 1, "place_Å": "-0.46 2.12 2.59", "from_the_nearest_atom_with_the_most_spin_Å": 4.65, "neighbours": "7 O at 1.95 to 2.28 Å", "spin_on_each_atom": {"HSE06": 0.0, "DD-PBE0": 0.0, "r²SCAN": 0.001, "PBEsol": 0.001}, "isotropic_a_MHz": {"HSE06": 1.56, "DD-PBE0": 1.65, "r²SCAN": 1.92, "PBEsol": 2.27}, "axial_b_MHz": {"HSE06": 0.26, "DD-PBE0": 0.27, "r²SCAN": 0.33, "PBEsol": 0.47}, "principal_values_in_HSE06_MHz": [2.08, 1.32, 1.3], "axis_of_b_in_HSE06": "-0.58 0.81 0.06"}], "agreement_between_methods": {"about": "Each is against HSE06. The overlap is 1 − Σ|s − s′|/Σ(|s| + |s′|) over all atoms, and is 1 where their spins are the same. The counts and the mean are over the shells above that have a principal value of 5 MHz or more in HSE06, and the mean is of the changes' sizes, in the principal value whose axis lies nearest to that of HSE06's largest. DD-PBE0 has nearly HSE06's share of exact exchange in this host, so their agreement is little test.", "DD-PBE0": {"overlap_of_the_atoms'_spins": 0.99, "shells_with_the_same_sign_of_a": "6 of 6", "same_strongest_shell": true, "mean_change_in_the_largest_principal_value_percent": 2}, "r²SCAN": {"overlap_of_the_atoms'_spins": 0.96, "shells_with_the_same_sign_of_a": "6 of 6", "same_strongest_shell": true, "mean_change_in_the_largest_principal_value_percent": 10}, "PBEsol": {"overlap_of_the_atoms'_spins": 0.88, "shells_with_the_same_sign_of_a": "6 of 6", "same_strongest_shell": true, "mean_change_in_the_largest_principal_value_percent": 18}}, "host_crystal": {"space_group": "P2_1/c", "primitive_cell_Å": ["5.1136 0.0000 -0.0068", "0.0000 5.1816 0.0000", "-0.8647 0.0000 5.2237"], "supercell_matrix": [[-1, 2, -1], [1, 2, 1], [2, -1, -1]], "nearest_image_Å": 12.4}, "run_times": ["a rough start in PBEsol or PBEsol+U, an HSE06 relaxation, and the couplings in HSE06 and then in the three other methods, in VASP (143 atoms): 8,103 s on 16 vCPUs (AMD EPYC)."]}